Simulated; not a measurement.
{"formula": "LaY7O12", "space_group": "C2/c", "property": "effective masses", "method": {"name": "r²SCAN without spin–orbit coupling or phonons, as the bare bands' conductivity masses, averaged over each edge's carriers at 300 K", "program": "The DFT code and BoltzTraP2 26.3.1", "known_error": "We have no test on bands as narrow as its holes', whose masses depend strongly on the functional, and whose real carriers often hop as small polarons, while in our tests the electrons' masses of 12 semiconductors were 8% off HSE06's."}, "notes": ["A carrier's mass is the harmonic mean over directions.", "The distance to the next band is the least at one k-point, among the states within 0.1 eV of the edge.", "Coordinates of k are in the reciprocal axes of the conventional cell.", "The remaining notes are on the crystal's structure and ground state.", "The gap in r²SCAN is typically 20 to 30% too narrow, by our tests."], "structure": {"cell": {"a": 15.083, "b": 10.706, "c": 10.697, "beta": 134.75}, "sites": [["La", "4a", 0, 0, 0], ["Y", "4b", 0, 0.5, 0], ["Y", "4e", 0, 0.2235, 0.25], ["Y", "4e", 0, 0.7151, 0.25], ["Y", "8f", 0.2194, 0.2513, 0.721], ["Y", "8f", 0.2463, 0.4982, 0.5269], ["O", "8f", 0.0967, 0.3718, 0.4577], ["O", "8f", 0.1067, 0.1333, 0.7555], ["O", "8f", 0.1278, 0.3584, 0.0296], ["O", "8f", 0.1333, 0.1453, 0.2381], ["O", "8f", 0.1407, 0.404, 0.7699], ["O", "8f", 0.1463, 0.107, 0.5146]], "relaxed_in": "r²SCAN", "starting_structure": "an ordered model of a disordered alloy, made by putting other elements into a structure from the Materials Project or the Crystallography Open Database and relaxing it with the learned potential PET-OMat"}, "values": {"electron_mass_mₑ": 0.66, "electron_masses_by_direction_mₑ": {"along b": 0.65, "at 3° from the normal to the bc plane": 0.65, "at 3° from c": 0.68}, "electron_density_of_states_mass_mₑ": 0.63, "effective_density_of_conduction_states_at_300_K_per_cm3": 1.2e+19, "conduction_bottom_at": "Γ", "distance_to_the_next_conduction_band_eV": 0.24, "hole_mass_mₑ": 4.3, "hole_masses_by_direction_mₑ": {"along c": 2.9, "along b": 5.3, "normal to the bc plane": 6.1}, "hole_density_of_states_mass_mₑ": 9.5, "effective_density_of_valence_states_at_300_K_per_cm3": 7.3e+20, "valence_top_at": "near k = (0, 0.67, 0)", "distance_to_the_next_valence_band_eV": 0.0}, "ground_state": {"method": "r²SCAN", "program": "dft", "energy_above_hull_meV_per_atom": 13, "magnetic_order": "none"}, "run_times": {"this_property": ["r²SCAN single point with band energies, 6 runs (40 atoms, 24 k-points): from 10 s (bands at 1 k-point) to 1.8 min (bands at 320 k-points) on 16 vCPUs, summing to 6.1 min.", "BoltzTraP2, band interpolation and Boltzmann transport (40 atoms, 17 bands, 500 irreducible k-points): 6 s on 4 vCPUs (Intel Xeon).", "Together these used 97 vCPU-minutes."]}}